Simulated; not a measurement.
{"formula": "Ti6AuGa5", "space_group": "Immm", "property": "electric field gradients and quadrupole couplings", "method": {"name": "r²SCAN", "program": "dft", "known_error": "These runs use the DFT code's usual PAW data, as the ground state did."}, "notes": ["The gradients are for atoms at rest. Vzz is the tensor's principal value of largest size. A coupling is the size of eQVzz/h, for the isotope's tabulated quadrupole moment Q (Stone, IAEA, INDC(NDS)-0833, 2021). A site's number counts its element's sites in the structure's order.", "Spin–orbit coupling is left out, which can move the gradients at and beside Au. In our tests it moved some heavy elements' by next to nothing, and Bi's in Bi₂Se₃ by over half.", "The gradients are those of the magnetic state, whose order, uneven filling of the orbitals or slight distortion can give a site a gradient or an asymmetry that the structure's symmetry forbids. Where it makes a site's atoms differ, the largest is given. An NQR line leaves out the hyperfine field of that order, which would split it.", "The remaining notes are on the crystal's structure and ground state.", "r²SCAN can give a metal moments that are too large, or that the real one lacks, and can choose the wrong order."], "caution": "The crystal's structure or ground state is in some doubt; see the notes after the results.", "structure": {"cell": {"a": 3.949, "b": 8.028, "c": 11.908}, "sites": [["Ti", "4g", 0, 0.2615, 0], ["Ti", "8l", 0, 0.243, 0.3319], ["Au", "2b", 0, 0.5, 0.5], ["Ga", "2c", 0.5, 0.5, 0], ["Ga", "4i", 0, 0, 0.1609], ["Ga", "4j", 0.5, 0, 0.3287]], "relaxed_in": "r²SCAN", "starting_structure": "a calculated one from the Open Quantum Materials Database"}, "values": {"sites": {"Ti1": {"Vzz_1e21_V_per_m2": -1.83, "asymmetry": 0.54, "isotope": "49Ti", "quadrupole_coupling_size_MHz": 11.0, "highest_NQR_line_MHz": 2.28}, "Ti2": {"Vzz_1e21_V_per_m2": 2.42, "asymmetry": 0.4, "isotope": "49Ti", "quadrupole_coupling_size_MHz": 14.4, "highest_NQR_line_MHz": 3.04}, "Au": {"Vzz_1e21_V_per_m2": -24.0, "asymmetry": 0.09, "Vzz_axis": "along b", "isotope": "197Au", "quadrupole_coupling_size_MHz": 318, "highest_NQR_line_MHz": 159}, "Ga1": {"Vzz_1e21_V_per_m2": -10.2, "asymmetry": 0.14, "isotope": "69Ga", "quadrupole_coupling_size_MHz": 42.1, "highest_NQR_line_MHz": 21.1}, "Ga2": {"Vzz_1e21_V_per_m2": -8.12, "asymmetry": 0.06, "isotope": "69Ga", "quadrupole_coupling_size_MHz": 33.6, "highest_NQR_line_MHz": 16.8}, "Ga3": {"Vzz_1e21_V_per_m2": -8.85, "asymmetry": 0.1, "isotope": "69Ga", "quadrupole_coupling_size_MHz": 36.6, "highest_NQR_line_MHz": 18.3}}}, "ground_state": {"method": "r²SCAN", "program": "dft", "energy_above_hull_meV_per_atom": 0, "magnetic_order": "antiferromagnetic", "kind_of_order_is_decided_in_this_method": false}, "notes_on_the_results": {"notes": ["By Löwdin's projections in the DFT code, Au's d orbitals hold 9.49 electrons, and dxy + dx²−y² − (dxz + dyz)/2 − dz² is 0.00, with z along the axis of Vzz. These counts move charge from anions to cations, so they compare only between sites with like neighbours, and to about 0.03 electron. A positive imbalance makes Vzz more positive, but uneven p orbitals, which aren't counted, often outweigh it.", "The gradient at Au is less sure than the known error says. Those of linear gold(I) were 11 to 38% too small, and those of square-planar gold(III) up to 1.9 mm/s off, most of all where the measured one is near zero.", "At Ti1, Ti2, Ga1, Ga2 and Ga3, a coarser mesh of k-points may change the gradient by up to a quarter, or by 0.04 × 10²¹ V/m² where it is small.", "The remaining notes are on the crystal's structure and ground state.", "The magnetic order is undecided, since the lowest states are too close to rank with confidence.", "In its magnetic order, a distortion strains the crystal by up to 0.5%, which is averaged out in the structure that is given."]}, "run_times": {"this_property": ["r²SCAN single point with electric field gradients (24 atoms, 540 k-points, spin-polarised): 10 min on 16 vCPUs (Intel Xeon).", "r²SCAN single point with electric field gradients on a coarser k-mesh as a check (24 atoms, 297 k-points, spin-polarised): 2.8 min on 16 vCPUs (Intel Xeon).", "r²SCAN single point, 2 runs (24 atoms, 320 k-points, spin-polarised): 2.5 to 7.3 min each on 16 vCPUs (AMD EPYC).", "Together these used 6.1 vCPU-hours."]}}